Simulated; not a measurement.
{"formula": "LaC2", "space_group": "I4/mmm", "property": "an error bar on a formation energy", "method": {"name": "BEEF-vdW's ensemble, starting from the crystal as relaxed in r²SCAN", "program": "VASP 6.6.1", "settings": {"compare": "elements"}, "run_in": "BEEF-vdW", "as_run": ["Energies in BEEF-vdW, by VASP. Each spread is one standard deviation over its ensemble of functionals, with the structures and densities held.", "The crystal was relaxed again in BEEF-vdW, and its volume grew by 1.1%."], "by_quantity": ["formation energy: BEEF-vdW, with its ensemble's spread"], "in_general": "The crystal, its elements and competing phases are relaxed in BEEF-vdW, a trained functional with an ensemble of variants (Wellendorff et al., 2012). Of our 124 nonmagnetic compounds, 65% had a measured enthalpy within one spread. BEEF-vdW's formation enthalpies were 0.18 eV per atom too shallow for insulators, 0.12 for carbides, nitrides and borides, and about right for intermetallics. The spread misses errors that all variants share, as in NiO. VASP gives the energies, their parts, forces and stresses, and ASE makes the ensemble's members from the parts. Our own scripts step the structures to their minima, take differences between phases, and work out the members' spread and shares."}, "notes": ["Energies in BEEF-vdW, by VASP. Each spread is one standard deviation over its ensemble of functionals, with the structures and densities held.", "It wasn't set against any competing phase."], "values": {"formation_energy_in_BEEF-vdW_in_eV_per_atom": -0.243, "spread_of_the_formation_energy_over_BEEF-vdW's_ensemble_in_eV_per_atom": 0.15}, "structure": {"cell": {"a": 3.954, "c": 6.577}, "sites": [["La", "2a", 0, 0, 0], ["C", "4e", 0, 0, 0.4021]], "relaxed_in": "r²SCAN", "starting_structure": "a measured one from the Crystallography Open Database"}, "notes_on_the_results": {"notes": ["The crystal was relaxed again in BEEF-vdW, and its volume grew by 1.1%.", "Formation energy: −0.243 eV per atom, with a spread of 0.150, from double hcp La (space group P6_3/mmc) and graphite (space group P6_3/mmc)."], "on_the_method": {"uncertainty_of_the_calculation": {"formation energy": "0.15 eV per atom"}}}, "run_times": {"this_calculation": ["VASP, BEEF-vdW single point (3 atoms, 5×5×5 k-mesh, light settings): 12 s on 16 vCPUs (AMD EPYC).", "The learned potential PET-OMat, finite-difference Hessian to precondition DFT's relaxation, 2 runs (3 atoms): 8 to 10 s each on 4 vCPUs (Intel Xeon).", "VASP, BEEF-vdW relaxation, 2 runs (3 atoms, 3 steps): 37 s (432 k-points) and 79 s (2,048 k-points) on 16 vCPUs (AMD EPYC).", "VASP, BEEF-vdW single point with its error ensemble, 3 runs: from 32 s (4 atoms, 3,872 k-points) to 2.0 min (4 atoms, 980 k-points) on 16 vCPUs (AMD EPYC), summing to 3.1 min.", "Together these used 86 vCPU-minutes."]}}